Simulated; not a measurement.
{"material": "amorphous SiO₂/largely crystalline HfO₂ with an oxide layer of 75% Be and 25% Ti", "family": "dipole layers between amorphous silica and largely crystalline hafnia", "design": {"dopant": "Ti", "codopant": "Be", "share": 75}, "added_cations_1e14_per_cm2": {"Be": 5.44, "Ti": 1.81}, "method": "Learned potentials made this structure. NEP89 quenched the two films, and PET-MAD relaxed them, and then, with every mass set to 25 u, melted the middle of the stack at 5000 K, held it at 3200 K for 4.5 ps, cooled it to 1400 K in 9 ps and then to 100 K, and relaxed it. r²SCAN at 500 eV (PAW, Γ point, dipole correction) then relaxed it for up to 12 steps, towards 0.12 eV/Å. Atoms tagged 0 stayed where the potentials put them, and those tagged 2 moved as one body. The undoped stacks' and crystalline oxides' values were calculated beforehand in the DFT code, with the same PAW files. A threshold shift is the vacuum step of a blank, which is the same stack with a layer of HfO₂, less this stack's.", "check_against_measurements": "This method missed its check: for six elements, differences between mean shifts were 0.32 V off, where 0.25 was allowed and predicting no change gives 0.44. That supports a large change's direction, and not its size. The other quantities are unchecked. No measured shift was compared for Be. Measured with Ti alone, in other stacks: about +0.25 V for 1 nm of its oxide (Maeng et al., Applied Physics Letters 96, 082905, 2010).", "limits": "There is no silicon channel, gate metal or fixed charge, and the layer was put at the interface by hand. The potentials have no explicit long-range electrostatics. PET-MAD's energies favour large dipoles more than r²SCAN's do, so it probably exaggerates differences between layers. The slab's free faces can set its gap. The melt's height is fixed by an assumed volume for each oxide, which the added thickness mostly repeats.", "note": "This is one small glass. Its step scatters from glass to glass by 0.6 to 1.2 V, depending on the layer, so only the mean of many is a prediction. A state's shares are as the DFT code divides it among the atoms, and another division would give other shares.", "zero_of_the_shifts": "The blank only adds HfO₂ to HfO₂, which should shift nothing, yet its vacuum step lies 0.26 ± 0.05 V from that of the stack with no layer, for an unknown cause. So the zero of these shifts is unsure by about that much, and those from the blank were mostly more negative than the measured ones.", "threshold_shift_of_all_cells_V": {"mean": 0.125, "standard_error": 0.074, "cells": 128, "mean_from_the_stack_with_no_layer": 0.389}, "r2SCAN": {"vacuum_step_hafnia_less_silica_eV": -2.126, "slab_gap_eV": 3.023, "highest_filled_state_shares": {"Si": 0.04, "O": 0.94, "Hf": 0.0, "Be": 0.02, "Ti": 0.0}, "lowest_empty_state_shares": {"Si": 0.01, "O": 0.21, "Hf": 0.06, "Be": 0.0, "Ti": 0.72}, "threshold_shift_V": 0.294, "largest_force_left_eV_per_angstrom": 0.081, "dopants": {"Be": {"effective_coordination_number": 3.28, "oxygen_bond_angstrom": 1.586, "share_of_its_oxygens_on_Si": 0.6, "share_of_its_oxygens_on_Hf": 0.5}, "Ti": {"effective_coordination_number": 4.0, "oxygen_bond_angstrom": 1.852, "share_of_its_oxygens_on_Si": 0.33, "share_of_its_oxygens_on_Hf": 0.56}}, "Si_O_Si_bridges": 39, "oxygens_on_one_Si": 18, "O_O_bonds": 0}, "structure_from_the_learned_potentials": {"cell_angstrom": [10.5, 10.5, 28.0], "elements": "Si O O O O Si O Si O O O O O O O O Si O O O O Si Si O Si Si Si Si O O O O O O O O O Si O O O Si Si O O O Si O Si Si Si Si O O Si O O O O O O O Si Si O O Si Si O Si O O Hf O O O Hf O O Hf O Hf Hf Hf O O O Hf Hf Hf O O O O O O O O O O O Hf O Hf Hf O O O Hf Hf O Hf O Hf O O O O O Hf Hf O O O O O Hf O O O O Hf Hf O Hf O O O O O O O Hf Hf O Be O Ti O O Be O O O Be Ti Be O O Be Be O", "tags": "111110011001101000000000011101110111111111001001100110110110101100000001212111111121211212121212122122221121111111212222212221112212211122221222111111111111111111", "positions_angstrom": [[0.109, 9.224, 10.814], [5.524, 3.861, 11.04], [1.509, 1.924, 14.096], [0.748, 7.804, 10.707], [4.095, 10.407, 10.597], [8.188, 0.898, 6.913], [1.486, 5.811, 5.264], [4.742, 0.072, 12.104], [10.216, 5.75, 11.97], [5.612, 6.841, 7.26], [10.018, 4.666, 8.523], [1.002, 2.963, 11.785], [0.516, 1.369, 16.514], [2.063, 1.444, 7.884], [9.077, 9.212, 10.267], [3.98, 1.221, 5.935], [5.26, 0.381, 6.506], [0.76, 6.857, 7.579], [5.217, 0.581, 8.106], [10.128, 4.132, 6.017], [8.543, 2.496, 7.239], [6.962, 6.324, 8.059], [1.515, 7.2, 6.173], [6.756, 0.891, 6.101], [4.861, 9.972, 9.214], [1.032, 6.315, 11.285], [10.182, 2.497, 10.893], [0.608, 0.914, 14.962], [9.312, 0.175, 5.938], [2.536, 4.266, 13.873], [7.534, 5.052, 12.248], [2.249, 6.483, 12.318], [3.102, 7.544, 6.387], [0.046, 9.674, 12.447], [5.748, 1.362, 11.98], [6.306, 10.249, 14.997], [6.318, 9.432, 9.808], [9.742, 7.612, 15.745], [1.175, 10.255, 10.149], [0.09, 1.886, 9.417], [6.691, 5.608, 9.524], [5.118, 2.842, 12.215], [1.259, 4.335, 5.977], [4.125, 8.691, 8.521], [1.522, 5.576, 9.893], [7.865, 5.227, 7.193], [2.407, 1.551, 6.253], [8.362, 4.263, 17.099], [9.344, 4.418, 15.719], [0.943, 5.465, 8.4], [9.067, 4.085, 7.272], [7.813, 9.163, 9.228], [9.645, 0.754, 14.304], [0.387, 9.993, 7.803], [9.213, 0.222, 12.826], [5.728, 1.125, 16.951], [1.448, 0.438, 5.557], [9.427, 1.285, 11.676], [5.652, 3.482, 13.65], [7.754, 7.709, 8.492], [9.127, 3.653, 10.81], [8.077, 10.421, 8.258], [6.364, 5.251, 11.08], [2.102, 2.956, 12.97], [0.643, 8.482, 5.62], [5.111, 9.277, 6.181], [0.287, 9.986, 6.18], [4.492, 8.036, 7.065], [2.027, 2.975, 5.52], [0.948, 0.635, 8.804], [1.867, 4.512, 7.48], [0.662, 2.73, 18.662], [8.432, 9.665, 21.198], [5.938, 7.932, 16.817], [4.551, 9.658, 22.684], [5.883, 2.616, 19.08], [9.948, 0.97, 18.501], [3.009, 7.577, 17.355], [8.483, 8.197, 16.701], [4.517, 4.324, 15.21], [6.752, 7.774, 14.095], [4.701, 7.856, 18.527], [0.597, 0.904, 22.295], [2.142, 9.382, 17.092], [7.317, 0.916, 20.915], [9.166, 6.081, 15.749], [0.934, 5.914, 18.484], [5.849, 0.911, 22.308], [7.078, 6.285, 16.716], [3.189, 6.15, 21.204], [3.405, 9.525, 19.03], [1.742, 9.652, 22.722], [3.746, 2.424, 15.62], [4.551, 6.153, 22.686], [5.964, 6.046, 18.417], [1.744, 6.149, 22.722], [6.466, 5.376, 15.057], [6.996, 6.165, 22.736], [1.746, 2.65, 22.722], [8.804, 6.27, 18.919], [4.601, 4.409, 20.72], [0.599, 7.902, 22.299], [4.597, 0.906, 20.723], [0.598, 4.402, 22.298], [2.109, 2.758, 17.177], [2.761, 0.886, 17.548], [4.554, 2.661, 22.677], [5.715, 3.923, 16.879], [7.15, 2.57, 17.608], [9.872, 8.047, 18.634], [3.505, 2.642, 12.209], [4.505, 0.853, 18.631], [1.267, 9.898, 14.993], [10.06, 4.519, 18.582], [9.844, 0.916, 20.711], [3.357, 2.78, 18.96], [9.849, 7.91, 20.715], [4.602, 7.901, 20.726], [9.802, 9.665, 22.669], [5.848, 4.412, 22.31], [8.434, 6.165, 21.204], [3.171, 4.664, 17.051], [7.319, 7.913, 20.918], [6.997, 2.663, 22.73], [6.994, 9.663, 22.727], [8.684, 9.604, 19.057], [4.68, 4.388, 18.614], [5.853, 9.701, 18.598], [2.07, 0.902, 20.907], [9.803, 6.16, 22.677], [8.333, 0.882, 17.19], [8.432, 2.666, 21.199], [3.187, 9.652, 21.205], [0.647, 9.777, 18.492], [6.941, 9.811, 16.893], [0.444, 7.919, 16.788], [9.846, 4.413, 20.714], [2.075, 7.9, 20.914], [7.319, 4.418, 20.92], [2.071, 4.401, 20.909], [8.647, 2.641, 19.071], [9.805, 2.661, 22.671], [5.85, 7.909, 22.313], [3.187, 2.653, 21.2], [3.908, 0.416, 13.478], [6.753, 9.352, 13.682], [5.364, 9.147, 12.607], [5.296, 7.346, 13.277], [8.597, 3.857, 14.448], [5.478, 6.444, 11.731], [7.23, 4.498, 13.833], [0.264, 4.068, 16.404], [10.056, 8.026, 14.282], [4.066, 6.206, 14.275], [2.823, 5.728, 13.433], [4.566, 0.634, 15.19], [0.519, 9.064, 13.862], [7.879, 9.943, 12.864], [3.516, 6.087, 19.154], [9.054, 4.845, 11.718], [2.427, 6.136, 17.947], [3.837, 9.772, 15.999]]}, "structure_after_r2SCAN": {"cell_angstrom": [10.5, 10.5, 28.0], "elements": "Si O O O O Si O Si O O O O O O O O Si O O O O Si Si O Si Si Si Si O O O O O O O O O Si O O O Si Si O O O Si O Si Si Si Si O O Si O O O O O O O Si Si O O Si Si O Si O O Hf O O O Hf O O Hf O Hf Hf Hf O O O Hf Hf Hf O O O O O O O O O O O Hf O Hf Hf O O O Hf Hf O Hf O Hf O O O O O Hf Hf O O O O O Hf O O O O Hf Hf O Hf O O O O O O O Hf Hf O Be O Ti O O Be O O O Be Ti Be O O Be Be O", "tags": "111110011001101000000000011101110111111111001001100110110110101100000001212111111121211212121212122122221121111111212222212221112212211122221222111111111111111111", "positions_angstrom": [[0.082, 9.194, 10.701], [5.398, 3.655, 10.808], [1.326, 1.786, 13.982], [0.717, 7.776, 10.583], [3.951, 10.393, 10.486], [8.188, 0.898, 6.913], [1.486, 5.811, 5.264], [4.535, -0.068, 12.001], [9.992, 5.723, 11.742], [5.612, 6.841, 7.26], [10.018, 4.666, 8.523], [0.771, 2.868, 11.707], [0.207, 1.141, 16.268], [2.063, 1.444, 7.884], [9.055, 9.188, 10.204], [3.98, 1.221, 5.935], [5.26, 0.381, 6.506], [0.76, 6.857, 7.579], [5.217, 0.581, 8.106], [10.128, 4.132, 6.017], [8.543, 2.496, 7.239], [6.962, 6.324, 8.059], [1.515, 7.2, 6.173], [6.756, 0.891, 6.101], [4.861, 9.972, 9.214], [0.874, 6.29, 11.217], [9.972, 2.424, 10.776], [0.361, 0.725, 14.719], [9.312, 0.175, 5.938], [2.361, 4.127, 13.706], [7.327, 4.984, 12.08], [1.944, 6.499, 12.403], [3.102, 7.544, 6.387], [-0.083, 9.628, 12.313], [5.572, 1.203, 11.959], [6.068, 10.007, 14.736], [6.302, 9.443, 9.822], [9.525, 7.357, 15.397], [1.17, 10.263, 10.149], [-0.004, 1.837, 9.338], [6.601, 5.577, 9.465], [4.936, 2.695, 12.018], [1.259, 4.335, 5.977], [4.125, 8.691, 8.521], [1.519, 5.537, 9.902], [7.865, 5.227, 7.193], [2.407, 1.551, 6.253], [8.174, 3.95, 16.747], [9.148, 4.163, 15.376], [0.943, 5.465, 8.4], [9.067, 4.085, 7.272], [7.781, 9.166, 9.203], [9.393, 0.632, 14.089], [0.387, 9.993, 7.803], [8.994, 0.084, 12.607], [5.485, 0.87, 16.66], [1.448, 0.438, 5.557], [9.187, 1.196, 11.501], [5.468, 3.402, 13.406], [7.754, 7.709, 8.492], [8.916, 3.571, 10.657], [8.077, 10.421, 8.258], [6.147, 5.105, 10.938], [1.92, 2.812, 12.825], [0.643, 8.482, 5.62], [5.111, 9.277, 6.181], [0.287, 9.986, 6.18], [4.492, 8.036, 7.065], [2.027, 2.975, 5.52], [0.948, 0.635, 8.804], [1.867, 4.512, 7.48], [0.399, 2.501, 18.338], [8.104, 9.393, 20.831], [5.759, 7.657, 16.568], [4.224, 9.386, 22.317], [5.593, 2.344, 18.767], [9.685, 0.736, 18.147], [2.743, 7.303, 17.006], [8.273, 7.948, 16.356], [4.345, 4.165, 14.965], [6.56, 7.559, 13.799], [4.42, 7.597, 18.173], [0.27, 0.631, 21.928], [1.881, 9.115, 16.773], [6.989, 0.644, 20.548], [9.0, 5.819, 15.466], [0.63, 5.68, 18.133], [5.521, 0.639, 21.942], [6.937, 6.028, 16.577], [2.862, 5.877, 20.837], [3.08, 9.275, 18.678], [1.415, 9.379, 22.356], [3.595, 2.226, 15.354], [4.224, 5.88, 22.319], [5.656, 5.792, 18.166], [1.416, 5.876, 22.356], [6.321, 5.196, 14.876], [6.669, 5.892, 22.37], [1.419, 2.378, 22.355], [8.452, 6.015, 18.471], [4.274, 4.136, 20.354], [0.272, 7.629, 21.933], [4.27, 0.634, 20.356], [0.271, 4.129, 21.932], [1.856, 2.528, 16.796], [2.489, 0.644, 17.136], [4.227, 2.388, 22.311], [5.503, 3.697, 16.614], [6.876, 2.306, 17.298], [9.6, 7.796, 18.258], [3.317, 2.499, 12.043], [4.208, 0.596, 18.278], [1.035, 9.716, 14.753], [9.808, 4.239, 18.231], [9.517, 0.643, 20.344], [3.059, 2.513, 18.598], [9.521, 7.638, 20.349], [4.274, 7.628, 20.359], [9.474, 9.392, 22.302], [5.521, 4.139, 21.944], [8.107, 5.892, 20.837], [2.907, 4.439, 16.731], [6.992, 7.64, 20.551], [6.67, 2.39, 22.364], [6.667, 9.39, 22.361], [8.35, 9.304, 18.682], [4.388, 4.13, 18.29], [5.535, 9.456, 18.288], [1.743, 0.629, 20.54], [9.475, 5.887, 22.31], [8.069, 0.628, 16.873], [8.105, 2.393, 20.833], [2.86, 9.38, 20.838], [0.348, 9.522, 18.16], [6.7, 9.538, 16.63], [0.222, 7.679, 16.44], [9.519, 4.141, 20.348], [1.748, 7.628, 20.547], [6.992, 4.146, 20.553], [1.744, 4.128, 20.542], [8.364, 2.385, 18.736], [9.477, 2.389, 22.304], [5.523, 7.636, 21.946], [2.86, 2.38, 20.834], [3.603, 0.198, 13.303], [6.551, 9.141, 13.412], [5.149, 8.983, 12.409], [5.046, 7.184, 13.092], [8.402, 3.647, 14.092], [5.118, 6.181, 11.59], [7.033, 4.368, 13.603], [0.076, 3.797, 16.04], [9.844, 7.811, 13.95], [3.876, 6.064, 14.167], [2.592, 5.625, 13.382], [4.325, 0.387, 14.992], [0.335, 8.859, 13.624], [7.702, 9.741, 12.639], [3.197, 5.82, 18.812], [8.841, 4.794, 11.523], [2.144, 5.874, 17.59], [3.669, 9.462, 15.791]]}, "run_times": ["melt and quench of 2 cells with the learned potential PET-MAD, 64 runs (162 atoms): 3,351 to 7,059 s each on 4 vCPUs (AMD EPYC).", "r²SCAN relaxation, 128 runs (162 atoms): 124 to 1,234 s each on 16 vCPUs (AMD EPYC, Intel Xeon).", "HSE06 single point, 4 runs (162 atoms): 381 to 1,154 s each on 16 vCPUs (AMD EPYC, Intel Xeon)."]}